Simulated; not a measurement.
{"formula": "Ag2AlSbSe4", "space_group": "P1", "property": "orbital make-up of the electronic states", "method": {"name": "r²SCAN+rVV10, with Löwdin's projections of the states", "program": "our DFT code", "known_error": "In our tests on 61 crystals, our DFT code and VASP agreed within 0.05 eV on a centre and 1 point on a share nine times in ten, but another choice of orbitals often changes a share by 10 to 60% of itself, and typically moves a centre by 0.1 eV, or by 0.3 for an early metal's d and 0.7 for a metal's p."}, "notes": ["Our DFT code projects the states on free atoms' orbitals, made orthogonal by Löwdin's method, and our own script averages over energy, so counts and shares are approximate.", "A shell's centre is the mean energy of the middle 80% of its filled states, over all its element's atoms, and its marks are the means around their 10% and 90% points. Its count includes its share of the bonds, so a formally empty shell has one too.", "Energies are from the valence-band top, and states are counted down to −12 eV, or −17 for Al 3p, Sb 5s, Sb 5p and Se 4p. A shell may have gaps between its marks, so its centre is a mean and needn't be a level. Weight in a distant band can pull a mark far out, and the centre too.", "The shares of the highest filled and the lowest empty state are means over any states that are degenerate with them. Those within 0.3 eV can differ, since a flatter band nearby can outweigh that state.", "The rest of the states lies in shells that aren't named, such as most elements' outer s, or in no orbital, as between the atoms. Most metals' empty p shells aren't projected on, so their neighbours' counts and shares take in part of that weight.", "These states are calculated without spin–orbit coupling, which would split Sb 5p and Se 4p.", "The remaining notes are on the crystal's structure and ground state.", "r²SCAN+rVV10 puts Cu's and Ag's filled d levels too high, so such a compound's gap is typically 0.6 to 1.1 eV too narrow, and can close."], "caution": "The crystal's structure or ground state is in some doubt; see the notes after the results.", "structure": {"cell": {"a": 5.296, "b": 6.348, "c": 6.963, "alpha": 73.33, "beta": 66.5, "gamma": 91.36}, "sites": [["Ag", "1a", 0, 0, 0], ["Ag", "1a", 0.169, 0.7369, 0.5325], ["Al", "1a", 0.4588, 0.4712, 0.0587], ["Sb", "1a", 0.6204, 0.2241, 0.5496], ["Se", "1a", 0.1102, 0.1372, 0.2955], ["Se", "1a", 0.3749, 0.7735, 0.8175], ["Se", "1a", 0.631, 0.6264, 0.2638], ["Se", "1a", 0.8324, 0.3437, 0.7946]], "relaxed_in": "r²SCAN+rVV10", "starting_structure": "a calculated one from the Alexandria database"}, "values": {"filled_shells": {"Ag 4d": {"electrons_per_atom": 9.8, "centre_eV": -3.5, "lower_mark_eV": -4.5, "upper_mark_eV": -1.8}, "Al 3p": {"electrons_per_atom": 1.7, "centre_eV": null, "lower_mark_eV": null, "upper_mark_eV": -1.6}, "Sb 5s": {"electrons_per_atom": 1.9, "centre_eV": -8.71, "lower_mark_eV": -13.1, "upper_mark_eV": -1.7}, "Sb 5p": {"electrons_per_atom": 2.5, "centre_eV": null, "lower_mark_eV": null, "upper_mark_eV": -1.4}, "Se 4p": {"electrons_per_atom": 4.7, "centre_eV": -3.02, "lower_mark_eV": -5.5, "upper_mark_eV": -0.7}}, "shares_within_0.3_eV_of_the_valence_band_top_percent": {"Se 4p": 70, "Ag 4d": 14, "Sb 5s": 5, "Sb 5p": 5, "Al 3p": 1, "the rest": 4}, "shares_within_0.3_eV_of_the_conduction_band_bottom_percent": {"Sb 5p": 47, "Se 4p": 26, "Al 3p": 7, "Ag 4d": 3, "the rest": 17}, "shares_of_the_highest_filled_state_percent": {"Se 4p": 69, "Ag 4d": 14, "Sb 5s": 7, "Sb 5p": 6, "Al 3p": 1, "the rest": 3}, "shares_of_the_lowest_empty_state_percent": {"Sb 5p": 47, "Se 4p": 24, "Al 3p": 7, "Ag 4d": 3, "the rest": 18}}, "ground_state": {"method": "r²SCAN+rVV10", "program": "our DFT code", "energy_above_hull_meV_per_atom": 86, "magnetic_order": "none"}, "notes_on_the_results": {"notes": ["Part of Al 3p lies far down, among the s bands, which pull its lower mark down to −13.6 eV, and can pull its centre too, which comes out at −6.47 eV, so neither is given as a value.", "Part of Sb 5p lies far down, among the s bands, which pull its lower mark down to −10.3 eV, and can pull its centre too, which comes out at −4.17 eV, so neither is given as a value.", "The remaining notes are on the crystal's structure and ground state.", "The crystal's relaxation moved far from the starting structure."]}, "run_times": {"this_property": ["Our DFT code, r²SCAN+rVV10 single point with density of states (8 atoms, 80 k-points, 972-point k-mesh for the density of states): 63 s on 16 vCPUs (AMD EPYC)."]}}